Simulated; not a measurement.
{"formula": "LaIrIn4Ga", "space_group": "P4/mmm", "property": "electric field gradients and quadrupole couplings", "method": {"name": "r²SCAN", "program": "dft", "known_error": "These runs use's own PAW data, which differ from the ground state's."}, "notes": ["The gradients are for atoms at rest. Vzz is the tensor's principal value of largest size. A coupling is the size of eQVzz/h, for the isotope's tabulated quadrupole moment Q (Stone, IAEA, INDC(NDS)-0833, 2021).", "Spin–orbit coupling is left out, which can move the gradients at and beside Ir and In. In our tests it moved some heavy elements' by next to nothing, and Bi's in Bi₂Se₃ by over half."], "caution": "Some of these results are doubtful; see the notes after them.", "structure": {"cell": {"a": 4.642, "c": 7.616}, "sites": [["La", "1a", 0, 0, 0], ["Ir", "1b", 0, 0, 0.5], ["In", "4i", 0, 0.5, 0.3045], ["Ga", "1c", 0.5, 0.5, 0]], "relaxed_in": "r²SCAN", "starting_structure": "a calculated one from the Open Quantum Materials Database"}, "values": {"sites": {"La": {"Vzz_1e21_V_per_m2": 1.59, "asymmetry": 0.0, "isotope": "139La", "quadrupole_coupling_size_MHz": 7.93, "highest_NQR_line_MHz": 1.7}, "Ir": {"Vzz_1e21_V_per_m2": 1.65, "asymmetry": 0.0, "Vzz_axis": "along c", "isotope": "191Ir", "quadrupole_coupling_size_MHz": 32.6, "highest_NQR_line_MHz": 16.3}, "In": {"Vzz_1e21_V_per_m2": 22.8, "asymmetry": 0.46, "isotope": "115In", "quadrupole_coupling_size_MHz": 426, "highest_NQR_line_MHz": 69.8}, "Ga": {"Vzz_1e21_V_per_m2": 4.77, "asymmetry": 0.0, "isotope": "69Ga", "quadrupole_coupling_size_MHz": 19.7, "highest_NQR_line_MHz": 9.85}}}, "ground_state": {"method": "r²SCAN", "program": "dft", "energy_above_hull_meV_per_atom": 54, "magnetic_order": "none"}, "notes_on_the_results": {"notes": ["By Löwdin's projections in the DFT code, Ir's d orbitals hold 8.22 electrons, and dxy + dx²−y² − (dxz + dyz)/2 − dz² is 0.00, with z along the axis of Vzz. These counts move charge from anions to cations, so they compare only between sites with like neighbours, and to about 0.03 electron. A positive imbalance makes Vzz more positive, but uneven p orbitals, which aren't counted, often outweigh it.", "The gradient at Ir is less sure than the known error says.", "At La, In and Ga, a coarser mesh of k-points may change the gradient by up to a quarter, or by 0.04 × 10²¹ V/m² where it is small."]}, "run_times": {"this_property": ["r²SCAN single point with electric field gradients (7 atoms, 2,366 k-points): 28 s on 4 vCPUs (Intel Xeon).", "r²SCAN single point with electric field gradients on a coarser k-mesh as a check (7 atoms, 1,210 k-points): 26 s on 4 vCPUs (Intel Xeon).", "r²SCAN single point (7 atoms, 512 k-points): 19 s on 4 vCPUs (AMD EPYC).", "Together these used 4.9 vCPU-minutes."]}}